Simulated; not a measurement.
{"formula": "YScNiIr", "space_group": "F-43m", "property": "plasma frequency and Fermi velocity", "method": {"name": "r²SCAN", "program": "The DFT code and BoltzTraP2 26.3.1", "known_error": "In our tests on 28 metals, its plasma frequencies missed the measured ones by 13% in the median and were mostly too high, most of all in the magnets Fe and FeSn, at 1.7 and 2.6 times the measured."}, "notes": ["BoltzTraP2 interpolated the bands from 256 irreducible k-points. The sums over the Fermi surface are at 300 K, without spin–orbit coupling. The plasma frequency is Drude's, unscreened. All electrons are taken to have one mean free path λ, which isn't calculated. Correlations that make electrons heavier are left out."], "structure": {"cell": {"a": 6.591}, "sites": [["Y", "4a", 0, 0, 0], ["Sc", "4b", 0.5, 0.5, 0.5], ["Ni", "4c", 0.25, 0.25, 0.25], ["Ir", "4d", 0.75, 0.75, 0.75]], "relaxed_in": "r²SCAN", "starting_structure": "a calculated one from the Alexandria database"}, "values": {"plasma_frequency_eV": 5.51, "rms_fermi_velocity_1e5_m_per_s": 6.3, "resistivity_times_mean_free_path_1e-16_ohm_m2": 10.4}, "ground_state": {"method": "r²SCAN", "program": "dft", "energy_above_hull_meV_per_atom": 72, "magnetic_order": "none"}, "notes_on_the_results": {"notes": ["On their own k-mesh, these sums have 0.52 states per eV and atom at the Fermi level."]}, "run_times": {"this_property": ["r²SCAN single point with band energies, 5 runs (4 atoms, 9×9×9 k-mesh): from 7 s (bands at 45 k-points) to 17 s (bands at 320 k-points) on 4 vCPUs (AMD EPYC), summing to 59 s.", "BoltzTraP2, band interpolation and Boltzmann transport, 3 runs (4 atoms, 3 bands): from 7 s (104 irreducible k-points) to 8 s (256 irreducible k-points) on 4 vCPUs (Intel Xeon), summing to 23 s.", "Together these used 5.5 vCPU-minutes."]}}